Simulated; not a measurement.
{"formula": "PdAu6Al2", "space_group": "C2/m", "property": "plasma frequency and Fermi velocity", "method": {"name": "r²SCAN", "program": "The DFT code and BoltzTraP2 26.3.1", "known_error": "In our tests on 28 metals, its plasma frequencies missed the measured ones by 13% in the median and were mostly too high, most of all in the magnets Fe and FeSn, at 1.7 and 2.6 times the measured."}, "notes": ["BoltzTraP2 interpolated the bands from 3033 irreducible k-points. The sums over the Fermi surface are at 300 K, without spin–orbit coupling. The plasma frequency is Drude's, unscreened. All electrons are taken to have one mean free path λ, which isn't calculated. Correlations that make electrons heavier are left out."], "values": {"plasma_frequency_eV": 6.21, "rms_fermi_velocity_1e5_m_per_s": 9.69, "resistivity_times_mean_free_path_1e-16_ohm_m2": 13.0, "lowest_plasma_frequency_eV": 5.58, "highest_plasma_frequency_eV": 6.67, "resistivity_times_mean_free_path_along_best_axis_1e-16_ohm_m2": 11.2, "resistivity_times_mean_free_path_along_worst_axis_1e-16_ohm_m2": 15.0}, "structure": {"cell": {"a": 12.595, "b": 3.754, "c": 6.568, "beta": 106.58}, "sites": [["Pd", "2a", 0, 0, 0], ["Au", "4i", 0.0997, 0, 0.6582], ["Au", "4i", 0.2073, 0, 0.3357], ["Au", "4i", 0.3344, 0, 0.0034], ["Al", "4i", 0.4477, 0, 0.6925]], "relaxed_in": "r²SCAN", "starting_structure": "a calculated one from the Alexandria database"}, "ground_state": {"method": "r²SCAN", "program": "dft", "energy_above_hull_meV_per_atom": 49, "magnetic_order": "none"}, "notes_on_the_results": {"notes": ["The plasma frequency is 6.67 eV along b, 6.32 at 6° from the normal to the ab plane and 5.58 at 6° from a, with a root mean square of 6.21. On their own k-mesh, these sums have 0.26 states per eV and atom at the Fermi level.", "The resistivity times λ is 11.2 × 10⁻¹⁶ Ω m² along b, 13.4 at 8° from the normal to the ab plane and 15.0 at 8° from a, with a harmonic mean of 13.0.", "The remaining notes are on the crystal's structure and ground state.", "Another structure of this formula, one from Alexandria in space group Fmmm, lies 11 meV per atom below the crystal."]}, "run_times": {"this_property": ["r²SCAN single point with band energies, 9 runs (9 atoms, 288 k-points): from 10 s (bands at 144 k-points) to 35 s (bands at 1,011 k-points) on 16 vCPUs, summing to 3.0 min.", "BoltzTraP2, band interpolation and Boltzmann transport, 4 runs (9 atoms, 5 bands): from 12 s (144 irreducible k-points) to 66 s (3,033 irreducible k-points) on 4 vCPUs (AMD EPYC), summing to 1.7 min.", "Together these used 55 vCPU-minutes."]}}